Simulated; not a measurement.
{"formula": "OsSi", "space_group": "P2_13", "property": "refractive index and optical absorption", "method": {"name": "r²SCAN with spin–orbit coupling, by independent particles, with the shift that would give HSE06's gap without the coupling, and without excitons, local fields or phonons", "program": "dft"}, "notes": ["Each transition is smeared by 0.1 eV, which limits how well an onset is placed.", "The onsets share the error of HSE06's gap. In our tests on 13 compounds of Ru, Rh or Os without moments, to which it gave under 2.3 eV, HSE06's gap was always wider than the measured one, by 0.35 eV on average.", "The remaining notes are on the crystal's structure and ground state.", "In an intermetallic compound, boride, carbide or silicide of a transition metal, the gap in r²SCAN can be too wide as well as too narrow.", "With spin–orbit coupling a gap in r²SCAN is usually too narrow, so it needn't be nearer the real one than the gap without."], "caution": "Some of these results are doubtful; see the notes after them.", "values": {"refractive_index_at_long_wavelengths": 4.44, "electronic_permittivity": 19.7, "refractive_index_at_589_nm": 4.59, "abbe_number": null, "onset_of_direct_absorption_at_1_per_μm_eV": 0.97, "onset_above_band_gap_eV": 0.16, "onset_of_direct_absorption_at_10_per_μm_eV": 1.3, "direct_absorption_at_589_nm_per_μm": 22, "efficiency_of_an_ideal_solar_cell_0.5_μm_thick_by_direct_absorption_percent": 24.4}, "structure": {"cell": {"a": 4.758}, "sites": [["Os", "4a", 0.1264, 0.1264, 0.1264], ["Si", "4a", 0.4145, 0.4145, 0.4145]], "relaxed_in": "r²SCAN", "starting_structure": "a measured one from the Crystallography Open Database"}, "ground_state": {"method": "r²SCAN", "program": "dft", "energy_above_hull_meV_per_atom": 0, "magnetic_order": "none"}, "notes_on_the_results": {"notes": ["The shift to HSE06's gap, of 0.52 eV, is probably set by d or f levels. It would then be false for the other transitions, and this spectrum far from the real one.", "Every transition is moved up by 0.52 eV, which without the coupling would make the least direct gap 1.19 eV, as in HSE06. The coupling narrows r²SCAN's least direct gap by 0.31 eV, to 0.36 eV, which the shift makes 0.88 eV. It narrows r²SCAN's band gap by 0.32 eV, and the same change turns the 1.14 eV in HSE06 into 0.82 eV.", "Up to 8 eV, the mean ε₂, smoothed, has peaks of 16 at 2.6 eV, 15 at 3.4 eV and 15 at 4.4 eV.", "Light of 589 nm lies above the direct gap, so the index there is the real part of a complex one, which we haven't tested and which can change fast with the wavelength. The index rises by 0.1686 from 656 to 486 nm, for an Abbe number of 21.3, which doesn't count, since the crystal absorbs at or near those wavelengths.", "Sunlight (AM1.5G) offers 53.4 mA/cm² above the band gap of 0.82 eV, of which a film 500 nm thick on a mirror, with no reflection at its front, absorbs 50.0 by direct transitions. With only the radiative loss of a perfect absorber with that gap, a film's efficiency would be 24.4%. That is as uncertain as the absorption near the edge.", "Without the coupling, by the same functional and shift, absorption would reach 1 per μm at 1.19 eV, which is 0.05 eV above its band gap of 1.14 eV; at 589 nm the absorption would be 20 per μm and the index 4.50; a film's efficiency would be 31.2%.", "The shift exceeds the unshifted direct gap with the coupling, so the strength of the absorption near the edge is uncertain."], "on_the_method": {"known_error": "In our test on pyrite, in which so large a shift was set by d levels, this method put the edge of absorption over 1 eV too high."}}, "run_times": {"this_property": ["r²SCAN single point (8 atoms, 5×5×5 k-mesh): 5 s on 4 vCPUs (AMD EPYC).", "HSE06 single point with band energies (8 atoms, 128 k-points, bands at 3 k-points): 14 s on 16 vCPUs (AMD EPYC).", "r²SCAN+SOC single point with band energies (8 atoms, 128 k-points, with a search for the band edges over many further k-points): 7 s on 16 vCPUs (AMD EPYC).", "r²SCAN+SOC single point with independent-particle optics (8 atoms, 250 k-points, 31,250-point k-mesh for the optics, 90 empty bands): 8.8 min on 32 vCPUs (AMD EPYC).", "r²SCAN single point with independent-particle optics (8 atoms, 250 k-points, 31,250-point k-mesh for the optics, 45 empty bands): 2.4 min on 16 vCPUs (AMD EPYC).", "r²SCAN single point with independent-particle optics (8 atoms, 432 k-points, 45 empty bands): 1.8 min on 4 vCPUs (AMD EPYC).", "Together these used 5.5 vCPU-hours."]}}